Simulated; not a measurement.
{"formula": "Hf3O3N2", "space_group": "Cm", "property": "Pockels effect", "method": {"name": "r²SCAN perturbation theory for χ⁽²⁾, the Raman tensors, the Born charges and the vibrations at Γ, in a clamped cell at 0 K and at low optical frequency", "program": "The DFT code, with our own scripts for combining those by Veithen, Gonze and Ghosez's formula", "known_error": "In our tests on ten bulk crystals with gaps over 1.5 eV in r²SCAN, a main entry was typically 16% from the measured one and 0.6 to 1.3 times it, but three or four times off against films of AlN and GaN, and other entries were rougher."}, "notes": ["r is in Voigt's notation, with x, y and z along a, b and c. Symmetry gives the entries that aren't listed, and all change sign in the inverted crystal.", "Each largest value is over all polarisations of the light and directions of the field. The field's sense, which isn't given, is the one that makes r positive, and its parts' signs follow that.", "A field E changes the refractive index n by −n³rE/2.", "The electrons' and the ions' parts are given for the six largest entries only.", "The values leave out spin–orbit coupling.", "The remaining notes are on the crystal's structure and ground state.", "The gap in r²SCAN is typically 20 to 30% too narrow, by our tests."], "caution": "The crystal's structure or ground state is in some doubt; see the notes after the results.", "values": {"largest_r_pm_per_V": 2.1, "largest_n3r_pm_per_V": 24.3, "largest_n3r_over_the_permittivity_along_the_field_pm_per_V": 1.39, "of_the_largest_r": {"light_polarised": "along b", "field": "at θ = 26° from z and φ = 0° from x", "electrons_part_pm_per_V": 0.49, "ions_part_pm_per_V": 1.61, "clamped_permittivity_along_the_field": 19.8, "vibrations_that_give_most": [{"frequency_cm-1": 315, "part_pm_per_V": 0.55, "kinetic_energy": "81% on O and 12% on N"}, {"frequency_cm-1": 276, "part_pm_per_V": 0.46, "kinetic_energy": "68% on O, 19% on N and 13% on Hf"}]}, "of_the_largest_n3r_over_the_permittivity": {"light_polarised": "at θ = 84° from z and φ = 64° from x", "field": "at θ = 66° from z and φ = 40° from x", "refractive_index": 2.25, "r_pm_per_V": 1.8, "electrons_part_pm_per_V": 0.57, "ions_part_pm_per_V": 1.23, "clamped_permittivity_along_the_field": 14.8, "vibrations_that_give_most": [{"frequency_cm-1": 315, "part_pm_per_V": 0.29, "kinetic_energy": "81% on O and 12% on N"}, {"frequency_cm-1": 452, "part_pm_per_V": 0.22, "kinetic_energy": "69% on O and 24% on N"}]}, "r_pm_per_V": {"r23": 1.88, "r53": -1.64, "r11": 1.24, "r31": -1.05, "r42": 1.01, "r62": 1.0, "r21": 0.93, "r51": 0.27, "r13": -0.12, "r33": 0.0}, "electrons_parts_pm_per_V": {"r23": 0.36, "r53": -0.67, "r11": 0.42, "r31": -0.65, "r42": 0.38, "r62": 0.41}, "ions_parts_pm_per_V": {"r23": 1.52, "r53": -0.97, "r11": 0.82, "r31": -0.4, "r42": 0.63, "r62": 0.59}, "refractive_indices_for_light_polarised": {"at θ = 55° from z and φ = 0° from x": 2.2, "at θ = 35° from z and φ = 180° from x": 2.261, "along b": 2.262}}, "structure": {"cell": {"a": 10.568, "b": 3.988, "c": 10.609, "beta": 90.64}, "sites": [["Hf", "2a", 0, 0, 0], ["Hf", "2a", 0.0063, 0, 0.3844], ["Hf", "2a", 0.055, 0, 0.6908], ["Hf", "2a", 0.6798, 0, 0.1912], ["Hf", "2a", 0.7188, 0, 0.4992], ["Hf", "2a", 0.7263, 0, 0.8844], ["O", "2a", 0.1095, 0, 0.1823], ["O", "2a", 0.5532, 0, 0.0202], ["O", "2a", 0.6149, 0, 0.6883], ["O", "2a", 0.8179, 0, 0.3276], ["O", "2a", 0.9054, 0, 0.8198], ["O", "2a", 0.9073, 0, 0.5551], ["N", "2a", 0.1588, 0, 0.8652], ["N", "2a", 0.1623, 0, 0.5205], ["N", "2a", 0.5637, 0, 0.3606], ["N", "2a", 0.8168, 0, 0.0552]], "relaxed_in": "r²SCAN", "starting_structure": "a calculated one from the Alexandria database"}, "ground_state": {"method": "r²SCAN", "program": "dft", "energy_above_hull_meV_per_atom": 58, "magnetic_order": "none"}, "notes_on_the_results": {"notes": ["The electrons' response keeps r²SCAN's own gap, which is about 3.7 eV on its k-mesh, though a mesh can miss the band edges. The cell is clamped, as above its acoustic resonances, so the part that a piezoelectric strain adds is left out.", "The product n³r is largest for about the same light and field as r.", "The remaining notes are on the crystal's structure and ground state.", "The crystal lies 58 meV per atom above another structure of this formula, one from our own calculations in space group Cmc2_1."]}, "run_times": {"this_property": ["r²SCAN DFPT Raman tensors and χ⁽²⁾ with their ground state (16 atoms, 32 k-points, 147-point k-mesh for the density and further k-points of its own for the field's response): 3.4 min on 16 vCPUs (Intel Xeon).", "r²SCAN DFPT Γ-point phonons, permittivity and Born charges with their ground state (16 atoms, 48 k-points, further k-points of its own for the field's response): 94 s on 16 vCPUs (Intel Xeon).", "Together these used 79 vCPU-minutes."]}}